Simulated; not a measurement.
{"fragment": "CH3OH", "formula": "CH4O", "face": "tetragonal WSi₂(112)", "about": "Part of a network of reactions for the thermal atomic layer deposition of WSi2 on itself. The slab was cut from the crystal at rev-vdW-DF2's lattice (a = 3.226, c = 7.858 Å), and is 8.4 Å thick, with its lowest 57% of atoms held and Si outermost. In rev-vdW-DF2 it had the lowest surface energy of 19 endings of 9 low-index faces that aren't polar, each in its smallest cell, at chemical potentials midway between those of the film's equilibria with its two neighbouring solids. In rev-vdW-DF2's tests of this slab with Cl, CO and an adatom, a finer k-mesh than the energies' moved an energy of adsorption by up to 0.005 eV (0.3%), a wider cell (where the site was the same) by 0.04 eV (2.4%), and more held layers by 0.09 eV (5.5%), where the percentages are of those energies' mean size. Its outer atoms shift off their symmetric places, in patterns that lie within 0.02 eV a cell of one another. The film is taken to be this form of the crystal, though it may grow in another, or be amorphous.", "method": "Plane-wave PAW DFT. rev-vdW-DF2 made the structures and vibrations, from starts that learned potentials proposed, and r²SCAN+rVV10, optB88-vdW and RPBE are single points on those structures. optB88-vdW is close kin to rev-vdW-DF2, so their agreement shows little, and RPBE has no dispersion, so it binds large fragments too weakly. A star marks what is adsorbed. Each fragment is alone in its cell on a clean face, where a film that grows is crowded and rough. Energies are electronic, with no zero-point energy unless they say so. The slab is W24Si60, with its lowest 48 atoms held, in a cell of 1.24 nm² by 25 Å, with a dipole correction. Its k-mesh is 2×2 shifted for structures and 3×3 for energies, which are extrapolated from a Gaussian smearing of 0.2 eV. Each energy had a search for lower electronic states. rev-vdW-DF2's also tested for a magnet, and the other methods have spin only where it found one. Free molecules and solids were relaxed in rev-vdW-DF2 too, in cells and meshes of their own, and each method has one cutoff for them and the slab. Atoms count as bonded within 1.22 times the sum of their covalent radii plus 0.1 Å, and hollows of different stacking aren't told apart. Wavenumbers are with the slab held still, so by the reduced mass the stretch of a bond to one of its atoms is too low, by up to about half where that atom is much the lighter.", "search": "The learned potential PET-MAD relaxed 40 starts, which were made by docking it at random sites. It then tried 16 changes to the lowest. Another learned potential relaxed 96 more starts. DFT relaxed 5 of the proposed structures.", "known_errors": ["Against 9 binding energies of H, O and small molecules on Ru, Rh and Ir, derived from measurements, the mean absolute error was 0.33 eV (29% of the mean size) in rev-vdW-DF2, 0.49 (43%) in r²SCAN+rVV10, 0.33 (29%) in optB88-vdW and 0.29 (25%) in RPBE. In rev-vdW-DF2, all of them were too strong. RPBE's error is mostly that of NH₃ and two alkanes, which it binds too weakly or not at all. In rev-vdW-DF2, 7 differences between them of over 0.2 eV (0.61 on average) were 25% off, and 100% had the right sign. So rev-vdW-DF2 missed our pass mark (0.2 eV and 25%, with differences under 50% off and 85% right in sign). Trends between faces are barely tested. No measured case had a halogen, a precursor or a large ligand, or was on Mo or a compound.", "A random 75 early fragments were searched again, about three times as hard and from another seed. In rev-vdW-DF2 that found a state over 0.1 eV lower (3% of a mean formation energy) in 6 of them, by at most 0.8 eV. The larger ones among them had had about 50 to 65 starts on PET-MAD, where later ones have 112."], "adsorption_energy_eV": {"reaction": "CH3OH(g) → CH3OH*", "rev-vdW-DF2": -0.72, "r²SCAN+rVV10": -0.87, "optB88-vdW": -0.72, "RPBE": -0.21, "range": "0.66 eV, 105% of their mean size (0.15 eV without RPBE)", "signs": "agree"}, "formation_energy_eV": {"reaction": "CH4(g) + H2O(g) → CH3OH* + H2(g)", "rev-vdW-DF2": 0.46, "r²SCAN+rVV10": 0.41, "optB88-vdW": 0.43, "RPBE": 1.08, "range": "0.67 eV, 113% of their mean size (0.05 eV without RPBE)", "signs": "agree"}, "desorption": {"about": "Whole, by detailed balance with an ideal gas, assuming that every collision sticks with no barrier, on 15 sites a nm². It may react sooner. The adsorbate's atoms vibrate harmonically on a rigid slab, with imaginary modes and those under 50 cm⁻¹ raised to that, which understates the entropy of what is loosely bound.", "°C": [200, 300, 400], "rev-vdW-DF2_zero_point_change_on_adsorbing_eV": 0.05, "free_energy_of_adsorption_at_10_Pa_eV": {"rev-vdW-DF2": [0.48, 0.72, 0.95], "r²SCAN+rVV10": [0.33, 0.56, 0.8], "optB88-vdW": [0.48, 0.72, 0.95]}, "log10_rate_constant_per_s": {"rev-vdW-DF2": [9.3, 10.4, 11.2], "r²SCAN+rVV10": [7.7, 9.1, 10.0], "optB88-vdW": [9.3, 10.4, 11.2], "range": [1.6, 1.3, 1.2]}, "unbound_at_this_structure_or_too_weakly_bound_for_a_rate_in": ["RPBE"]}, "in_rev-vdW-DF2": {"bonded": "O to 1 Si", "bonds_to_the_slab_Å": {"O5–Si(s)": [2.0]}, "own_bonds_Å": {"C1–H2": 1.1, "C1–H3": 1.1, "C1–H4": 1.09, "C1–O5": 1.47, "O5–H6": 0.98}, "bader_charge_e": -0.04, "bader_charges_e": {"C1": 0.4, "H2": 0.05, "H3": 0.04, "H4": 0.06, "O5": -1.18, "H6": 0.58}, "work_function_eV": {"clean": 4.63, "with_it": 3.8}, "largest_move_of_a_slab_atom_Å": 0.14, "wavenumbers_cm-1": "63 76 96 143 183 270 574 916 1050 1130 1292 1407 1431 1442 2949 3043 3073 3465", "poses_and_their_eV_above_it_on_the_structures_mesh": [["O to 1 Si", 0.0], ["O to 1 Si", 0.02], ["no bond to the slab", 0.27]], "structure_Å": "C1 0.00 0.00 2.61; H2 -0.85 0.58 2.23; H3 -0.10 -0.22 3.68; H4 0.94 0.53 2.41; O5 0.10 -1.27 1.90; H6 -0.76 -1.76 1.94; Si(s) 0.51 -1.21 -0.05"}, "run_times": ["a search for a fragment's poses with the learned potential PET-MAD (90 atoms): 161 s on 16 vCPUs (AMD EPYC).", "relaxations with a learned potential, and not DFT (90 atoms): 27 s on one shared H100.", "rev-vdW-DF2 relaxation of a slab, 6 runs (84 to 90 atoms): 26 to 280 s each on 16 vCPUs (AMD EPYC).", "rev-vdW-DF2 single point on a slab, with a search for lower electronic states, 3 runs (84 to 90 atoms): 16 to 381 s each on 16 vCPUs (AMD EPYC).", "r²SCAN+rVV10 single point on a slab, with a search for lower electronic states, 2 runs (84 to 90 atoms): 82 to 197 s each on 16 vCPUs (AMD EPYC).", "optB88-vdW single point on a slab, with a search for lower electronic states, 2 runs (84 to 90 atoms): 29 to 63 s each on 16 vCPUs (AMD EPYC).", "RPBE single point on a slab, with a search for lower electronic states, 2 runs (84 to 90 atoms): 19 to 60 s each on 16 vCPUs (AMD EPYC).", "rev-vdW-DF2 force constants of an adsorbate by finite differences in the DFT code (90 atoms): 646 s on 16 vCPUs (AMD EPYC)."]}